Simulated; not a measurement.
{"material": "P-42₁c Pd₄S(001) on Fm-3m Cu(100)", "family": "joints between two conductors", "design": {"substrate": "Cu", "film": "Pd4S", "fit": 1}, "method": "One abrupt interface between two stoichiometric slabs in vacuum, at 0 K, with the film strained to the substrate. Indices are on the axes of each space group's standard setting. Each crystal was relaxed beforehand in r²SCAN+rVV10 in VASP. The learned potential PET-MAD ranked its faces and endings, and with D3 chose the arrangement, and but for magnetic metals and some other magnets set the film's thinning and inner displacements and each slab's far face, which DFT holds as they are. r²SCAN+rVV10 in our DFT code (PAW, 480 eV, dipole correction) relaxed up to 6 Å on each side of the interface, and the same atoms of each slab alone, for up to three pairs of endings. The values are those of the pair with the highest work of separation less the cost of its two cuts, which is the potential's less what the bare slabs gain in DFT.", "check_against_measurements": {"summary": "The works were compared with published values for 30 pairs. The 6 pairs of solid elements, whose values rest on estimated surface energies, were 0.27 J/m² off (root mean square), but the 24 of a metal on a carbide, nitride or boride, mostly measured as liquid drops and then raised by 28% (the median by which the solid metals' calculated surface energies exceed their liquids' measured surface tensions), were 1.3 J/m² too high on average, and their differences hardly beat predicting none (1.15 against 1.26 J/m²). The work functions of 41 faces, nearly all of elements, were 0.31 eV off, and 0.11 eV too low on average. Works between other compounds, and the distance, are unchecked. About a fifth of the library was added after this comparison: most of its magnets, ordered alloys and semimetals, every crystal of over 24 atoms, and those with Pr, Nd or a noble gas.", "properties": {"work of separation": {"bar": "missed, with an error in a change of 1.18 J/m², against a bar of 0.45 and 1.44 for predicting no change", "least_change_taken_as_resolved": "1.45 J/m²"}, "contact potential": {"bar": "missed, with an error in a change of 0.41 eV, against a bar of 0.30 and 0.82 for predicting no change", "least_change_taken_as_resolved": "0.45 eV"}}}, "warnings": ["Nothing tests how far the two crystals would react in time, or whether this interface could be grown. Other faces, endings or oxygen contents can give very different values."], "substrate": {"formula": "Cu", "space_group": "Fm-3m", "lattice_lengths_A": [3.569, 3.569, 3.569], "face": "(100)", "cells_in_the_ending": 1, "outer_planes_before_relaxing": "Cu, Cu at 1.8 Å", "bare_work_function_eV": 4.56}, "film": {"formula": "Pd4S", "space_group": "P-42_1c", "lattice_lengths_A": [5.136, 5.136, 5.599], "face": "(001)", "cells_in_the_ending": 1, "outer_planes_before_relaxing": "Pd₂, Pd₂ at 1.0 Å, S at 1.9 Å, Pd₂ at 2.8 Å", "on_the_relaxed_bare_face": "each element's outermost atom lies at a depth of 0.0 Å for Pd and 1.7 Å for S", "note": "The lattice lengths are the unstrained crystal's, and the bare levels the strained film's.", "bare_work_function_eV": 4.7}, "fit": "1 cell of Pd₄S(001) on 4 of Cu(100), with [100] along [011], in 25.5 Å² and 53 atoms; the film is strained by −1.7% and −1.7% in the plane and +2.6% along its normal", "values": {"work_of_separation_J_per_m2": 3.6, "shortest_distance_across_A": 2.45, "contact_potential_eV": 0.14}, "standard_errors": {}, "definitions": {"work_of_separation_J_per_m2": "The energy to part the interface into two relaxed slabs, with the film still strained.", "shortest_distance_across_A": "The shortest distance between an atom of the substrate and one of the film.", "contact_potential_eV": "The film's work function less the substrate's, on the bare faces that join."}, "search": ["the learned potential PET-MAD, with D3's dispersion, relaxed 30 placings of 3 pairs of endings, and has a work of separation of 3.87 J/m² for this one", "Pd₄S ends, before relaxing and in one cell of its face, in Pd₂, Pd₂ at 1.0 Å, S at 1.9 Å, Pd₂ at 2.8 Å"], "other_endings": ["in the same DFT with Pd₄S ending in Pd₂, S at 0.9 Å, Pd₂ at 1.8 Å, Pd₂ at 2.8 Å, which ranks 0.59 J/m² behind: contact potential +0.25 eV and work of separation 3.03 J/m², with a bare work function of 4.81 eV for Pd₄S and S–Cu nearest across (its joined cell's furthest atom, of Cu, moved 0.22 Å)", "in the same DFT with Pd₄S ending in S, Pd₂ at 0.9 Å, Pd₂ at 1.9 Å, S at 2.8 Å, which ranks 1.09 J/m² behind: contact potential +0.75 eV and work of separation 2.49 J/m², with a bare work function of 5.31 eV for Pd₄S and S–Cu nearest across (its joined cell's furthest atom, of S, moved 0.43 Å)"], "bonding": "shortest distance across 2.45 Å (Pd–Cu, the film's atom first); contacts within 1.17 times their covalent radii and 0.7 Å of both atoms' shortest: Pd–Cu 47.1 per nm² at 2.45–2.88 Å", "structure": {"cell_A": [[5.048, 0.0, 0.0], [0.0, 5.048, 0.0], [0.0, 0.0, 38.4]], "symbols": "Cu Cu Cu Cu Cu Cu Cu Cu Cu Cu Cu Cu Cu Cu Cu Cu Cu Cu Cu Cu Cu Cu Cu Cu Cu Cu Cu Cu S Pd Pd Pd Pd S Pd Pd Pd Pd S Pd Pd Pd Pd S Pd Pd Pd Pd S Pd Pd Pd Pd", "substrate_atoms": 28, "positions_from_the_learned_potential_A": [[0.0, 5.05, 6.53], [1.26, 1.26, 8.24], [0.0, 0.0, 10.02], [1.26, 1.26, 11.78], [5.05, 0.0, 13.5], [1.21, 1.25, 15.28], [0.0, 5.04, 17.25], [0.0, 2.52, 6.53], [1.26, 3.78, 8.24], [0.0, 2.52, 10.02], [1.26, 3.79, 11.78], [0.0, 2.52, 13.51], [1.21, 3.8, 15.27], [0.0, 2.52, 17.22], [2.52, 5.05, 6.53], [3.79, 1.26, 8.24], [2.52, 0.0, 10.02], [3.79, 1.26, 11.78], [2.52, 5.05, 13.54], [3.84, 1.25, 15.28], [2.53, 5.05, 16.91], [2.52, 2.52, 6.53], [3.79, 3.78, 8.24], [2.52, 2.52, 10.02], [3.79, 3.79, 11.78], [2.53, 2.52, 13.56], [3.84, 3.8, 15.29], [2.52, 2.53, 16.82], [2.52, 5.04, 31.87], [0.72, 3.87, 31.07], [4.32, 1.15, 31.07], [1.76, 1.36, 30.14], [3.29, 3.66, 30.15], [0.0, 2.52, 29.13], [3.85, 0.71, 28.28], [1.21, 4.31, 28.27], [3.71, 3.25, 27.21], [1.35, 1.77, 27.21], [2.53, 5.04, 26.34], [0.76, 3.86, 25.44], [4.3, 1.17, 25.44], [1.78, 1.34, 24.36], [3.29, 3.69, 24.35], [0.01, 2.52, 23.48], [3.86, 0.73, 22.58], [1.21, 4.31, 22.58], [3.77, 3.24, 21.52], [1.31, 1.81, 21.52], [2.53, 5.04, 20.68], [0.79, 3.86, 19.63], [4.28, 1.18, 19.64], [1.71, 1.36, 18.83], [3.36, 3.68, 18.82]], "relaxed_positions_A": [[0.0, 5.05, 6.53], [1.26, 1.26, 8.24], [0.0, 0.0, 10.02], [1.26, 1.26, 11.78], [5.05, -0.0, 13.52], [1.21, 1.25, 15.32], [0.0, 5.05, 17.29], [0.0, 2.52, 6.53], [1.26, 3.78, 8.24], [0.0, 2.52, 10.02], [1.26, 3.79, 11.78], [0.0, 2.52, 13.52], [1.21, 3.79, 15.32], [0.0, 2.52, 17.26], [2.52, 5.05, 6.53], [3.79, 1.26, 8.24], [2.52, 0.0, 10.02], [3.79, 1.26, 11.78], [2.52, 5.05, 13.56], [3.84, 1.25, 15.32], [2.53, 5.05, 16.94], [2.52, 2.52, 6.53], [3.79, 3.78, 8.24], [2.52, 2.52, 10.02], [3.79, 3.79, 11.78], [2.52, 2.52, 13.57], [3.84, 3.79, 15.32], [2.52, 2.52, 16.88], [2.52, 5.04, 31.95], [0.72, 3.88, 31.14], [4.32, 1.16, 31.14], [1.75, 1.37, 30.22], [3.29, 3.67, 30.22], [-0.0, 2.52, 29.2], [3.85, 0.72, 28.35], [1.21, 4.32, 28.35], [3.71, 3.26, 27.29], [1.35, 1.78, 27.29], [2.53, 5.04, 26.41], [0.76, 3.86, 25.51], [4.3, 1.18, 25.52], [1.78, 1.35, 24.43], [3.28, 3.7, 24.43], [0.01, 2.52, 23.53], [3.86, 0.73, 22.66], [1.2, 4.32, 22.66], [3.75, 3.24, 21.58], [1.32, 1.81, 21.58], [2.53, 5.05, 20.73], [0.79, 3.85, 19.7], [4.27, 1.2, 19.7], [1.7, 1.35, 18.86], [3.35, 3.7, 18.86]], "largest_force_eV_per_A": 0.012}, "run_times": ["structure search with the learned potential PET-MAD and D3 (53 atoms): 102 s on 16 vCPUs (AMD EPYC).", "r²SCAN+rVV10 relaxation of a slab in our DFT code, 7 runs (25 to 53 atoms): 29 to 226 s each on 16 vCPUs (AMD EPYC, Intel Xeon).", "r²SCAN+rVV10 single point of a slab in our DFT code, 7 runs (25 to 53 atoms): 19 to 160 s each on 16 vCPUs (AMD EPYC, Intel Xeon)."]}